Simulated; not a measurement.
{"formula": "CrIr4", "space_group": "I4/m", "property": "relaxed structure and formation energy", "method": {"name": "r²SCAN", "program": "dft", "known_error": "On magnetic metals in our tests, it missed measured formation enthalpies by 0.08 eV per atom and volumes by 2% on average. Its competing phases and elements may have used any of our builds. Put on one zero, their energies agreed within 0.13 meV per atom in nine of ten, but about one magnetic run in fifty ended in another state."}, "notes": ["A learned potential took the relaxation's first steps, and DFT finished it. No distortion of lower symmetry was looked for, except any that an order of spins or orbitals brings, so the crystal may be unstable against one.", "The values with spin–orbit coupling rest on a further run, with no atom moved and the spins started along c. All the others leave it out.", "The hull is built from a list of measured and predicted phases of these elements, in the same method. Most of those were relaxed by a learned potential and then loosely by DFT, which in a few left the potential's cell as it was.", "In our tests the cohesive energies of 22 transition metals missed by 0.4 eV per atom on average, and a compound carries its elements' errors in proportion.", "The states at the Fermi level are averaged over about 0.1 eV.", "The formation energy is relative to antiferromagnetic bcc Cr and fcc Ir.", "Our list of phases has no other structure of this formula, so none was compared.", "r²SCAN puts the magnetic metals Cr, Fe and Co too low in energy beside many of their compounds, so one that has been made can seem unstable, most of all where that element is among its competing phases. In our tests, the formation energies of CoSb, Co₂P, Zr₂Co, HfCo₂, FeGe, FeSi and Cr₃Si lay about 0.1 to 0.2 eV per atom above measured ones, but those of Pt's alloys with Cr or Fe (CrPt₃, FePt, FePt₃ and Fe₃Pt) lay about as far below.", "r²SCAN can give a metal moments that are too large, or that the real one lacks, and can choose the wrong order."], "structure": {"cell": {"a": 6.032, "c": 3.83}, "sites": [["Cr", "2a", 0, 0, 0], ["Ir", "8h", 0.1987, 0.3971, 0]], "relaxed_in": "r²SCAN", "before_relaxation": {"source": "a calculated one from the Alexandria database", "space_group": "I4/m", "cell": {"a": 6.058, "c": 3.837}, "sites": [["Cr", "2a", 0, 0, 0], ["Ir", "8h", 0.2028, 0.3979, 0]]}}, "values": {"formation_energy_eV_per_atom": -0.148, "energy_above_hull_meV_per_atom": 58, "cohesive_energy_eV_per_atom": 6.54, "band_gap_eV": 0.0, "states_at_fermi_level_per_eV_per_atom": 0.8, "unenhanced_sommerfeld_coefficient_mJ_per_K2_per_mol_of_atoms": 1.89, "density_g_per_cm3": 19.56, "volume_Å3_per_atom": 13.93, "magnetic_order": "antiferromagnetic", "kind_of_order_is_decided_in_this_method": true, "net_moment_μB_per_formula_unit": 0.0, "formation_energy_with_spin_orbit_eV_per_atom": -0.154, "band_gap_with_spin_orbit_eV": 0.0, "states_at_fermi_level_with_spin_orbit_per_eV_per_atom": 0.81, "dimensions_of_bonding": 3, "is_polar": false, "nearest_neighbours_Å": {"Cr–Ir": 2.68}, "neighbours": {"Cr": "12 Ir (4 at 2.68 and 8 at 2.71 Å) [cuboctahedron]", "Ir": "3 Cr (1 at 2.68 and 2 at 2.71 Å) and 9 Ir (2 at 2.68, 5 at 2.70 and 2 at 2.72 Å) [cuboctahedron]"}, "shortest_distances_of_other_pairs_Å": {"Cr–Cr": 3.83}, "lowest_mixture_of_other_formulas": [{"formula": "CrIr3", "space_group": "Pm-3m", "share_of_atoms": 0.6, "formation_energy_eV_per_atom": -0.249, "structure_is_from": "the Materials Project"}, {"formula": "CrIr7", "space_group": "Fm-3m", "share_of_atoms": 0.4, "formation_energy_eV_per_atom": -0.14, "structure_is_from": "Alexandria"}], "energy_above_that_mixture_meV_per_atom": 58}, "run_times": {"relaxation_and_ground_state": ["The learned potential PET-OMat, first guess at the structure, which DFT may not use (5 atoms): 10 s on 4 vCPUs (Intel Xeon).", "r²SCAN single point, 7 runs: from 8 s (5 atoms, 500 k-points, light settings) to 29 s (5 atoms, 1,296 k-points, spin-polarised) on 4 vCPUs (Intel Xeon), summing to 1.7 min.", "r²SCAN single point, 5 runs (spin-polarised): from 8 s (10 atoms, 324 k-points, light settings) to 21 s (20 atoms, 160 k-points, light settings) on 16 vCPUs (Intel Xeon), summing to 64 s.", "r²SCAN relaxation, 3 runs (spin-polarised): from 13 s (10 atoms, 252 k-points, 6 steps) to 20 s (10 atoms, 576 k-points, 3 steps) on 16 vCPUs, summing to 50 s.", "r²SCAN single point with band energies (10 atoms, 576 k-points, bands at 218 k-points, spin-polarised): 30 s on 16 vCPUs (Intel Xeon).", "r²SCAN single point with density of states (10 atoms, 128 k-points, 1,024-point k-mesh for the density of states, spin-polarised): 17 s on 16 vCPUs (Intel Xeon).", "r²SCAN+SOC single point with density of states (10 atoms, 128 k-points, 1,024-point k-mesh for the density of states): 52 s on 16 vCPUs (Intel Xeon).", "Together these used 64 vCPU-minutes."]}}